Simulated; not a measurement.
{"formula": "Y2AuAl2", "space_group": "P4/mbm", "property": "electric field gradients and quadrupole couplings", "method": {"name": "r²SCAN", "program": "dft", "known_error": "These runs use's own PAW data, which differ from the ground state's."}, "notes": ["The gradients are for atoms at rest. Vzz is the tensor's principal value of largest size. A coupling is the size of eQVzz/h, for the isotope's tabulated quadrupole moment Q (Stone, IAEA, INDC(NDS)-0833, 2021).", "Spin–orbit coupling is left out, which can move the gradients at and beside Au. In our tests it moved some heavy elements' by next to nothing, and Bi's in Bi₂Se₃ by over half."], "caution": "Some of these results are doubtful; see the notes after them.", "values": {"sites": {"Y": {"Vzz_1e21_V_per_m2": -5.25, "asymmetry": 0.4}, "Au": {"Vzz_1e21_V_per_m2": 3.29, "asymmetry": 0.0, "Vzz_axis": "along c", "isotope": "197Au", "quadrupole_coupling_size_MHz": 43.5, "highest_NQR_line_MHz": 21.7}, "Al": {"Vzz_1e21_V_per_m2": -2.22, "asymmetry": 0.19, "isotope": "27Al", "quadrupole_coupling_size_MHz": 7.88, "highest_NQR_line_MHz": 2.35}}}, "structure": {"cell": {"a": 6.858, "c": 4.685}, "sites": [["Y", "4g", 0.1701, 0.6701, 0], ["Au", "2b", 0, 0, 0.5], ["Al", "4h", 0.3643, 0.8643, 0.5]], "relaxed_in": "r²SCAN", "starting_structure": "a calculated one from the Alexandria database"}, "ground_state": {"method": "r²SCAN", "program": "dft", "energy_above_hull_meV_per_atom": 85, "magnetic_order": "none"}, "notes_on_the_results": {"notes": ["By Löwdin's projections in the DFT code, Au's d orbitals hold 9.54 electrons, and dxy + dx²−y² − (dxz + dyz)/2 − dz² is −0.10, with z along the axis of Vzz. These counts move charge from anions to cations, so they compare only between sites with like neighbours, and to about 0.03 electron. A positive imbalance makes Vzz more positive, but uneven p orbitals, which aren't counted, often outweigh it.", "The gradient at Au is less sure than the known error says. Those of linear gold(I) were 11 to 38% too small, and those of square-planar gold(III) up to 1.9 mm/s off, most of all where the measured one is near zero.", "At Y and Al, a coarser mesh of k-points may change the gradient by up to a quarter, or by 0.04 × 10²¹ V/m² where it is small.", "The remaining notes are on the crystal's structure and ground state.", "Another structure of this formula, one from Alexandria in space group C2/m, lies 61 meV per atom below the crystal."]}, "run_times": {"this_property": ["r²SCAN single point with electric field gradients (10 atoms, 1,782 k-points): 59 s on 4 vCPUs (Intel Xeon).", "r²SCAN single point with electric field gradients on a coarser k-mesh as a check (10 atoms, 882 k-points): 26 s on 4 vCPUs (Intel Xeon).", "r²SCAN single point (10 atoms, 400 k-points): 69 s on 4 vCPUs (Intel Xeon).", "Together these used 10 vCPU-minutes."]}}